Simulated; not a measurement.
{"formula": "Au3SnP7", "space_group": "P2_1/m", "property": "self-trapping of a carrier as a small polaron", "of": {"carrier": "hole"}, "method": {"name": "r²SCAN supercell at one k-point, searched from several distortions in PBEsol, with the carrier's self-interaction avoided by taking its energy from an orbital of the distorted, neutral cell and its forces from a run with a twentieth of it", "program": "VASP 6.6.1, with our DFT code for the permittivities", "known_error": "In 34 cases in oxides and halides, of which only three were free holes, it agreed with measurement on whether a carrier traps itself."}, "notes": ["Only a few of the crystal's bonds and sites were distorted, so a trap elsewhere isn't ruled out.", "The values leave out spin–orbit coupling."], "caution": "The crystal's structure or ground state is in some doubt; see the notes after the results.", "structure": {"cell": {"a": 6.331, "b": 11.06, "c": 6.449, "beta": 108.72}, "sites": [["Au", "2e", 0.0715, 0.25, 0.3157], ["Au", "4f", 0.3146, 0.6, 0.6881], ["Sn", "2e", 0.69, 0.25, 0.9585], ["P", "2e", 0.2635, 0.25, 0.7146], ["P", "4f", 0.1653, 0.0788, 0.8337], ["P", "4f", 0.2004, 0.5882, 0.2908], ["P", "4f", 0.2812, 0.0917, 0.195]], "relaxed_in": "r²SCAN", "starting_structure": "a calculated one from the Materials Project"}, "values": {"trapping_energy_eV": 0.0}, "ground_state": {"method": "r²SCAN", "program": "our DFT code", "energy_above_hull_meV_per_atom": 0, "magnetic_order": "none"}, "notes_on_the_results": {"notes": ["The supercell has 66 atoms, and its images lie 10.4 Å apart. In that cell, at one mean-value k-point, away from Γ, VASP relaxed seven starting distortions with PBEsol, in which none bound the hole, and then the likeliest of them with r²SCAN. In r²SCAN, at that k-point, the undistorted cell's highest filled orbital is 49% on Au and 46% on P, counting only what lies within spheres about the atoms.", "No self-trapped hole was found. From the likeliest starting structure it spread too far to count as localised in both functionals, even when the forces that it exerts on the atoms were artificially increased. So the trapping energy is given as 0. A large polaron, wider than the cell, isn't ruled out.", "A starting distortion around a single atom was calculated for Au and P, and for no other element. A lower state may have been missed, since the starting structures covered one of the four sites of P.", "The remaining notes are on the crystal's structure and ground state.", "In r²SCAN, a gap as narrow as this crystal's is often half the real one, or less."]}, "run_times": {"this_property": ["Our DFT code, r²SCAN single point (22 atoms, 24 k-points): 18 s on 4 vCPUs (AMD EPYC).", "Our DFT code, r²SCAN DFPT permittivity and Born charges with their ground state (22 atoms, 18 k-points): 3.5 min on 16 vCPUs (AMD EPYC).", "Our DFT code, r²SCAN DFPT Γ-point phonons with their ground state (22 atoms, 18 k-points): 26 min on 16 vCPUs (AMD EPYC)."]}}